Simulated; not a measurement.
{"formula": "K2Co3(P2O7)2·2H2O", "space_group": "P2_1/c", "property": "magnetic ground state among collinear orders", "method": {"name": "r²SCAN+U (U = 2.3 eV on Co)", "program": "dft", "known_error": "On oxides and halides with a U in our tests, it told rightly whether a magnet has a net moment or is an antiferromagnet in 158 of 184, missed measured ordered moments by 0.3 μB on average, and gave an order to 10 of 11 that really have none. Its competing phases and elements may have used any of our builds. Put on one zero, their energies agreed within 0.13 meV per atom in nine of ten, but about one magnetic run in fifty ended in another state."}, "notes": ["The moments are spins alone, and a site's is that within a sphere whose radius is about 0.4 of its atom's shortest bond.", "A label such as Co1 counts that element's sites, in the structure's order.", "In our tests on oxides, the gap in r²SCAN with a U missed measured ones by 0.5 eV on average, and was about as often too wide as too narrow."], "caution": "Some of these results are doubtful; see the notes after them.", "structure": {"cell": {"a": 9.123, "b": 8.11, "c": 9.223, "beta": 99.28}, "sites": [["K", "4e", 0.4244, 0.225, 0.0232], ["Co", "2a", 0, 0, 0], ["Co", "4e", 0.1349, 0.6394, 0.9978], ["H", "4e", 0.2163, 0.0331, 0.7328], ["H", "4e", 0.3757, 0.5085, 0.2035], ["P", "4e", 0.1022, 0.1977, 0.2903], ["P", "4e", 0.3041, 0.5692, 0.7344], ["O", "4e", 0.0105, 0.2042, 0.1371], ["O", "4e", 0.0402, 0.0755, 0.3895], ["O", "4e", 0.1368, 0.1354, 0.8618], ["O", "4e", 0.1831, 0.6266, 0.6099], ["O", "4e", 0.2624, 0.1243, 0.2661], ["O", "4e", 0.2721, 0.5009, 0.1546], ["O", "4e", 0.3034, 0.6608, 0.8773], ["O", "4e", 0.456, 0.5568, 0.6908]], "relaxed_in": "r²SCAN+U (U = 2.3 eV on Co)", "starting_structure": "a calculated one from the Materials Project"}, "values": {"magnetic_order": "antiferromagnetic", "kind_of_order_is_decided_in_this_method": true, "net_moment_μB_per_formula_unit": 0.0, "site_moments_μB": {"Co1": [2.65, -2.65], "Co2": [2.63, -2.63], "O1": [0.04, -0.04], "O2": [0.04, -0.04], "O4": [0.04, -0.04]}, "list_of_orders": [{"order": "the ground state's order (spins opposed in none of the Co1–Co2 pairs at 3.17 Å, all at 4.70 Å, all of the Co2–Co2 pairs at 4.95 Å and none at 7.03 Å)", "energy_meV_per_magnetic_atom": -1.2}, {"order": "spins opposed in none of the Co1–Co2 pairs at 3.17 Å, all at 4.70 Å, all of the Co2–Co2 pairs at 4.95 Å and all at 7.03 Å", "energy_meV_per_magnetic_atom": -1.2}, {"order": "spins opposed in 1/4 of the Co1–Co2 pairs at 3.17 Å, 3/4 at 4.70 Å, half of the Co2–Co2 pairs at 4.95 Å and half at 7.03 Å", "energy_meV_per_magnetic_atom": -0.7}, {"order": "parallel spins", "energy_meV_per_magnetic_atom": 0}, {"order": "spins opposed in all of the Co1–Co2 pairs at 3.17 Å, all at 4.70 Å, none of the Co2–Co2 pairs at 4.95 Å and none at 7.03 Å", "energy_meV_per_magnetic_atom": 0.3}]}, "ground_state": {"method": "r²SCAN+U", "program": "dft", "energy_above_hull_meV_per_atom": 0}, "notes_on_the_results": {"notes": ["By their coarse meshes of k-points, the list's energies can be several meV off.", "Spins are parallel out to 3.35 Å, and opposed in all of the Co1–Co2 pairs at 4.70 Å and in all of the Co2–Co2 pairs at 4.95 Å. The spins form alternating (001) layers, 4.6 Å apart.", "This is the lowest state found from 19 collinear starts. The list's distances and energies, per Co, are from rougher runs with fewer k-points, on the structure relaxed from parallel spins. With the full k-points, and relaxed only where that promised a gain, this state lies 1.2 meV per Co below parallel spins. Relaxing this order promised next to no gain, so its structure is the one to which the parallel start relaxed. The list leaves out further states, from −0.4 up.", "The electrons with a U may settle in several states, and this is the lowest that a search found in this cell."]}}